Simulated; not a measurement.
{"formula": "SrRuO3", "space_group": "Pm-3m", "property": "phonon spectrum", "method": {"name": "harmonic phonons by finite displacements in r²SCAN", "program": "Our DFT code for the forces and phonopy 4.13 for the interpolation, with our own scripts for the force constants and sums", "known_error": "In our tests of r²SCAN, 11 of 136 crystals with a measured structure had an imaginary mode, and in 7 crystals whose lowest mode was at 20i to 73i cm⁻¹, VASP's lay within 9 cm⁻¹ of it."}, "notes": ["The force constants are from frozen waves at 5 distinct wavevectors, on a superlattice that is at least 11 Å across.", "The electrons are smeared by 0.15 eV, which weakens any anomaly that comes from the Fermi surface.", "The zone's boundary is listed only where a wave doubles the cell.", "The k-points can move a metal's low modes far: in our tests a denser mesh raised one by half in one metal, and made a large imaginary one real in another.", "The spectrum is that of this magnetic state, and weak moments that the real metal lacks could hide an instability.", "The dispersion's lines are in the reciprocal axes of the conventional cell, and run from Γ up to the wave that doubles the primitive cell. A point with * is interpolated, which is least sure for the lowest branches, and can make a real mode imaginary.", "A negative frequency is an imaginary one.", "The remaining notes are on the crystal's structure and ground state.", "A real form can lie above another if it is made at high pressure or temperature. DFT can also misrank two forms, as r²SCAN puts rutile above anatase, and hcp Co above bcc.", "Without a U, r²SCAN can turn an insulating oxide or halide with moments into a metal.", "r²SCAN can give a metal moments that are too large, or that the real one lacks, and can choose the wrong order."], "caution": "Some of these results are doubtful; see the notes after them.", "values": {"has_imaginary_modes": true, "most_imaginary_frequency_cm-1": -178, "most_imaginary_at": "R", "highest_frequency_cm-1": 708, "optical_frequencies_at_gamma_cm-1": [119, 119, 119, 193, 193, 193, 234, 234, 234, 578, 578, 578], "frequencies_at_zone_boundary_cm-1": {"R": [-178, -178, -178, 122, 122, 122, 310, 310, 310, 330, 330, 330, 692, 692, 708], "M": [-169, 92, 105, 105, 192, 209, 209, 224, 224, 327, 327, 359, 564, 659, 682], "X": [94, 94, 133, 133, 146, 192, 192, 231, 234, 234, 234, 373, 572, 572, 641]}, "dispersion_cm-1": {"(ζ, 0, 0)": {"ζ = 0": [0, 0, 0, 119, 119, 119, 193, 193, 193, 234, 234, 234, 578, 578, 578], "ζ = 1/8*": [47, 47, 68, 122, 122, 132, 195, 195, 200, 236, 236, 260, 584, 584, 596], "ζ = 1/4*": [76, 76, 116, 129, 129, 168, 197, 197, 216, 237, 237, 313, 588, 588, 628], "ζ = 3/8*": [89, 89, 132, 132, 139, 195, 195, 212, 229, 235, 235, 356, 580, 580, 641], "ζ = 1/2": [94, 94, 133, 133, 146, 192, 192, 231, 234, 234, 234, 373, 572, 572, 641]}, "(ζ, ζ, 0)": {"ζ = 0": [0, 0, 0, 119, 119, 119, 193, 193, 193, 234, 234, 234, 578, 578, 578], "ζ = 1/8*": [58, 63, 93, 126, 130, 138, 186, 197, 215, 237, 250, 273, 589, 601, 604], "ζ = 1/4*": [75, 89, 109, 117, 149, 188, 193, 204, 238, 256, 282, 335, 598, 642, 652], "ζ = 3/8*": [-126, 92, 103, 111, 173, 208, 214, 221, 227, 300, 313, 361, 580, 659, 678], "ζ = 1/2": [-169, 92, 105, 105, 192, 209, 209, 224, 224, 327, 327, 359, 564, 659, 682]}, "(ζ, ζ, ζ)": {"ζ = 0": [0, 0, 0, 119, 119, 119, 193, 193, 193, 234, 234, 234, 578, 578, 578], "ζ = 1/8*": [70, 70, 103, 133, 133, 148, 172, 213, 213, 252, 252, 285, 608, 608, 612], "ζ = 1/4": [86, 94, 94, 109, 115, 115, 232, 246, 246, 295, 295, 348, 661, 661, 672], "ζ = 3/8*": [-140, -127, -127, 113, 117, 117, 285, 288, 288, 324, 324, 351, 689, 689, 703], "ζ = 1/2": [-178, -178, -178, 122, 122, 122, 310, 310, 310, 330, 330, 330, 692, 692, 708]}}, "density_of_states": {"bin_width_cm-1": 40, "percent_of_modes": [1, 2, 19, 9, 7, 10, 11, 8, 5, 3, 0, 0, 0, 0, 4, 5, 7, 4], "percent_imaginary": 4.8}, "mean_frequency_cm-1": null, "zero_point_energy_meV_per_atom": null, "vibrational_entropy_J_per_K_mol_atoms": null, "isochoric_heat_capacity_J_per_K_mol_atoms": null}, "structure": {"cell": {"a": 3.938}, "sites": [["Sr", "1a", 0, 0, 0], ["Ru", "1b", 0.5, 0.5, 0.5], ["O", "3c", 0, 0.5, 0.5]], "relaxed_in": "r²SCAN", "starting_structure": "a calculated one from the Materials Project"}, "ground_state": {"method": "r²SCAN", "program": "our DFT code", "energy_above_hull_meV_per_atom": 26, "magnetic_order": "ferromagnetic"}, "notes_on_the_results": {"notes": ["The imaginary modes weren't calculated again with more k-points, although too few can make one where the bands are steep.", "There are imaginary modes at 2 of the 5 wavevectors that were calculated. The lowest calculated mode is 178i cm⁻¹ at R. It has 100% of its kinetic energy on O. O moves furthest. So in r²SCAN the crystal would distort at 0 K, but that functional can invent such a mode in a magnetic metal. In our test it gave a stable ferromagnet (hcp Co) a mode of about 250i cm⁻¹ in two codes, where PBEsol has a real one at 266 cm⁻¹.", "The sums over the modes don't count as values, since they need every mode to be real. With every imaginary mode, which is 4.8% of all, taken as a real one of the same size, the sums over the zone give a mean frequency of 283 cm⁻¹, a zero-point energy of 52.7 meV per atom, and at 298 K an entropy of 25.6 and a heat capacity of 20.7 J/(K·mol of atoms). The lowest gap in the spectrum runs from 373 to 564 cm⁻¹.", "It's calculated as a metal, without LO–TO splitting, so if the real crystal has a gap, the top of each band of modes may be too low.", "The forces are those of its calculated ferromagnetic order at 0 K.", "The remaining notes are on the crystal's structure and ground state.", "The crystal lies 26 meV per atom above another structure of this formula, one from the Materials Project in space group Pnma.", "The ground state leaves out spin–orbit coupling, which is strong on Ru, and can change or remove the moments, and with them the order and any gap."]}, "run_times": {"this_property": ["Our DFT code, r²SCAN single point (5 atoms, 2,000 k-points, spin-polarised): 12 s on 4 vCPUs (AMD EPYC).", "Our DFT code, r²SCAN single point, 11 runs (spin-polarised): from 30 s (5 atoms, 2,000 k-points) to 1.8 min (20 atoms, 500 k-points) on 16 vCPUs (AMD EPYC), summing to 10 min.", "phonopy, phonon spectrum and thermal properties from given force constants (5 atoms): 3 s on 4 vCPUs (AMD EPYC).", "phonopy, phonon density of states from given force constants (5 atoms): 1 s on 4 vCPUs (Intel Xeon).", "phonopy, phonon dispersion from given force constants (5 atoms): 2 s on 4 vCPUs (Intel Xeon).", "Together these used 2.7 vCPU-hours."]}}